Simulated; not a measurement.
{"formula": "Zr2Ni9Cu", "space_group": "P4/mmm", "property": "Bader charges", "method": {"name": "r²SCAN, with Bader's analysis of the density", "program": "our DFT code", "known_error": "In our tests on over 100 crystals, our DFT code's and VASP's mean charges of an element differed by 0.01 e in the median, and by about 0.3 e at most, in perchlorates, where our DFT code's match a calculation with all the electrons."}, "notes": ["Sites are numbered by element in the order of the structure's list, and are given only where an element's atoms differ by 0.05 e or more.", "A Bader charge is not an oxidation state: in a salt it's usually smaller, and in an alloy it also counts how the atoms share the space.", "Our own script averages the atoms' charges, and gives any maximum of the density on a bond between two like atoms of a non-metal or metalloid to those atoms.", "Electrons between the atoms, as in an electride, count as an atom's unless the density has a maximum there.", "The remaining notes are on the crystal's structure and ground state.", "r²SCAN can give a metal moments that are too large, or that the real one lacks, and can choose the wrong order."], "values": {"mean_charges_e": {"Zr": 1.56, "Ni": -0.35, "Cu": 0.02}, "charges_of_unlike_sites_e": {"Ni1": 0.0, "Ni2": -0.5, "Ni3": -0.51, "Ni4": -0.28}, "mean_basin_volumes_Å3": {"Zr": 11.9, "Ni": 12.3, "Cu": 10.8}}, "structure": {"cell": {"a": 3.681, "c": 10.744}, "sites": [["Zr", "2g", 0, 0, 0.3235], ["Ni", "1c", 0.5, 0.5, 0], ["Ni", "2e", 0, 0.5, 0.5], ["Ni", "2h", 0.5, 0.5, 0.3283], ["Ni", "4i", 0, 0.5, 0.1522], ["Cu", "1a", 0, 0, 0]], "relaxed_in": "r²SCAN", "starting_structure": "a calculated one from the Alexandria database"}, "ground_state": {"method": "r²SCAN", "program": "our DFT code", "energy_above_hull_meV_per_atom": 83, "magnetic_order": "ferromagnetic"}, "run_times": {"this_property": ["Our DFT code, r²SCAN single point with Bader charges (12 atoms, 784 k-points, spin-polarised): 86 s on 16 vCPUs (Intel Xeon)."]}}